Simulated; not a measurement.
{"material": "amorphous Si₁₁Se₈₉", "family": "selector and phase-change alloys", "design": {"base": "Se", "second": "Si", "second_percent": 11, "third": null, "third_percent": 0, "fourth": null, "fourth_percent": 0}, "nominal_atomic_percent": {"Se": 89.0, "Si": 11.0}, "method": "One cell of this glass, which learned potentials quenched from the melt and DFT then relaxed. One cell's values scatter about the glass's. The melts were cooled under a load, which was chosen to bring six trial glasses near their measured densities. So fast a quench leaves more disorder than a real glass has, and the composition may really crystallise or unmix. VASP then calculated the cells in r²SCAN+rVV10 at one k-point, without spin. A cell counts as relaxed if no force is over 0.15 eV/Å. A learned potential proposes how the ions follow a strain or a field, and directions in which it slides are pinned. That can leave one cell's modulus a fifth too high. The moduli are Voigt's averages, an upper bound. Neighbours are counted within 0.4 Å of the sum of their covalent radii but not across four-membered rings, and their means are over the atoms. The mean bond length averages each kind of bond's median. The formation energy is from the elements' crystals and molecules, whose runs had their own cutoff and k-meshes, with no correction. The electrons' responses are plain r²SCAN's. The spectrum is of independent electrons on a finer mesh, with the empty bands raised by HSE06's shift. Tauc's line is fitted where α is 100,000 to 400,000 per cm. The index is at 1550 nm, from that spectrum alone. The index leaves out the defects' absorption, below the Tauc gap or under 0.25 eV in r²SCAN. A nearly gapless cell's index can be a fifth from the others'.", "check_against_measurements": {"summary": "Against measurements on chalcogenide films and glasses, this method's mean error, and its root-mean-square error in a change, were: density 3% low and 4% (32 cases, and 1 with no value); Young's modulus 14% low and 20% (32 cases); index 7% high and 11% (18 cases); dielectric constant κ 4% high and 24% (8 cases, and 2 with no value); Tauc gap 22% low and 29% (27 cases). Over amorphous materials of all sorts, they were 1% high and 2% for 50 bond lengths, and 1% high and 13% for 53 coordination numbers. Between like materials the Tauc gap did no better than predicting no change. There were too few cases to judge dielectric constant κ. No formation energy or thermal conductivity was compared.", "properties": {"density": {"bar": "met", "least_change_taken_as_resolved": "10%"}, "Young's modulus": {"bar": "missed, with an error in a change of 20%, against a bar of 13% and 44% for predicting no change", "least_change_taken_as_resolved": "22%"}, "refractive index": {"bar": "missed, with an error in a change of 11%, against a bar of 3.5% and 22% for predicting no change", "least_change_taken_as_resolved": "13%"}, "mean bond length": {"bar": "missed, with an error in a change of 2.7% among films, against a bar of 2% and 22% for predicting no change", "least_change_taken_as_resolved": "4%"}, "mean coordination number": {"bar": "missed, with an error in a change of 13% (15% among films), against a bar of 10% and 69% for predicting no change", "least_change_taken_as_resolved": "17%"}}, "failed": {"Tauc gap, between like materials": "an error in a change of 29%, against a bar of 9% and 24% for predicting no change"}}, "atoms_in_the_cell": {"Se": 89, "Si": 11}, "density_g_per_cm3": 3.93, "youngs_modulus_gpa": 10.019, "mean_coordination": 2.22, "mean_bond_length_angstrom": 2.334, "formation_energy_ev_per_atom": -0.076, "static_dielectric_constant": 7.245, "refractive_index": 2.451, "tauc_gap_ev": 1.576, "bulk_modulus_gpa": 9.501, "shear_modulus_gpa": 3.783, "electronic_dielectric_constant": 6.048, "hse06_gap_between_levels_at_gamma_ev": 1.968, "failures": [], "structure_from_the_learned_potential": {"cubic_cell_side_angstrom": 14.533, "positions_angstrom": {"Se": [[0.111, 6.45, 11.132], [7.093, 5.965, 10.28], [10.321, 8.394, 5.444], [0.941, 5.944, 13.294], [9.031, 6.025, 3.955], [3.967, 11.024, 4.012], [9.252, 0.16, 2.318], [9.59, 1.705, 5.699], [10.547, 10.473, 2.146], [8.45, 7.801, 13.294], [0.942, 9.402, 6.248], [5.941, 9.605, 0.719], [11.811, 4.59, 9.994], [11.518, 4.784, 6.575], [12.367, 7.963, 8.273], [3.26, 0.995, 14.42], [8.314, 10.516, 9.216], [4.783, 3.805, 8.676], [13.692, 3.346, 3.293], [6.153, 2.849, 1.457], [3.858, 12.485, 11.75], [3.72, 13.758, 8.631], [11.17, 8.223, 1.576], [4.402, 0.731, 3.348], [10.234, 11.28, 14.485], [6.603, 5.963, 1.025], [6.51, 12.059, 9.141], [0.492, 3.106, 6.333], [9.497, 2.548, 14.498], [3.924, 9.878, 8.112], [2.493, 13.889, 3.3], [8.836, 7.426, 11.016], [11.371, 9.531, 11.442], [11.995, 1.276, 8.18], [13.076, 8.789, 0.301], [13.68, 11.778, 12.824], [5.765, 12.103, 5.047], [2.786, 1.579, 10.96], [7.541, 13.163, 1.86], [9.72, 3.408, 9.808], [8.446, 4.935, 8.667], [0.205, 8.581, 4.161], [13.952, 5.355, 2.006], [3.501, 6.671, 9.298], [4.297, 8.696, 4.445], [3.881, 4.825, 3.771], [13.87, 11.113, 9.079], [4.432, 0.674, 6.743], [13.351, 1.5, 11.409], [0.713, 3.077, 8.685], [2.539, 8.978, 1.426], [14.274, 1.002, 5.606], [6.043, 2.11, 7.499], [10.936, 4.684, 4.293], [13.306, 6.319, 6.899], [7.573, 8.724, 7.942], [11.984, 4.976, 13.231], [4.686, 4.114, 12.481], [13.177, 12.559, 4.21], [7.577, 11.631, 3.635], [3.166, 6.425, 6.951], [11.805, 9.693, 6.742], [7.328, 8.061, 1.853], [2.761, 11.952, 7.558], [11.834, 5.446, 1.083], [7.1, 4.889, 4.741], [10.549, 12.877, 6.926], [0.127, 13.323, 9.477], [6.569, 1.305, 10.525], [11.033, 13.071, 10.472], [6.802, 0.632, 12.797], [5.42, 9.115, 11.467], [8.301, 1.771, 3.753], [1.552, 14.023, 5.453], [8.201, 9.327, 5.763], [2.201, 9.667, 13.809], [1.718, 7.874, 10.206], [12.88, 12.969, 1.89], [14.025, 0.358, 1.288], [7.507, 11.64, 12.663], [9.122, 0.807, 12.986], [10.892, 12.047, 4.757], [0.901, 10.224, 2.682], [3.63, 11.65, 13.925], [8.739, 14.349, 6.823], [2.655, 4.055, 1.876], [12.487, 2.065, 1.762], [0.952, 3.602, 13.613], [9.694, 4.56, 13.297]], "Si": [[5.936, 4.724, 2.79], [5.794, 11.353, 11.19], [6.903, 9.504, 13.166], [4.768, 2.699, 10.679], [12.529, 11.388, 10.891], [12.059, 10.307, 13.495], [13.12, 2.753, 9.495], [3.972, 2.199, 1.67], [2.944, 2.706, 12.917], [3.1, 8.648, 6.366], [12.713, 14.472, 9.871]]}}, "structure_relaxed_by_dft": {"cubic_cell_side_angstrom": 14.581, "positions_angstrom": {"Se": [[0.109, 6.557, 11.409], [7.082, 5.974, 9.9], [10.541, 8.501, 5.167], [1.12, 5.973, 13.463], [9.354, 5.491, 3.538], [4.18, 11.045, 4.028], [9.247, 0.055, 2.653], [9.219, 1.299, 6.06], [10.957, 10.846, 2.043], [8.551, 7.606, 12.945], [0.816, 9.796, 6.029], [6.167, 9.521, 0.467], [11.652, 4.687, 10.517], [11.055, 5.141, 6.979], [12.377, 8.02, 8.342], [3.182, 1.011, 0.033], [8.611, 10.804, 8.5], [4.601, 3.484, 8.685], [14.244, 3.106, 3.336], [6.117, 2.784, 1.52], [4.172, 12.469, 11.608], [3.888, 13.704, 8.625], [11.658, 8.574, 1.874], [4.2, 0.918, 3.565], [10.193, 11.017, 14.395], [6.712, 5.892, 0.843], [6.556, 11.953, 8.816], [14.519, 3.395, 6.592], [9.412, 2.618, 0.485], [3.603, 9.863, 8.163], [2.197, 14.245, 3.669], [8.806, 7.432, 10.605], [11.343, 9.523, 11.336], [11.684, 1.527, 8.436], [13.262, 8.846, 0.144], [13.654, 11.803, 12.685], [6.094, 11.817, 5.083], [2.72, 1.397, 11.121], [7.752, 12.969, 1.978], [9.603, 3.478, 10.758], [8.388, 4.237, 8.946], [0.006, 9.245, 3.86], [14.295, 5.434, 2.423], [3.273, 6.659, 9.143], [4.134, 8.692, 4.447], [4.016, 5.078, 3.697], [13.78, 11.247, 8.95], [5.031, 0.232, 6.76], [13.235, 1.418, 11.568], [0.373, 3.361, 8.931], [2.617, 9.093, 1.234], [14.031, 1.158, 6.05], [6.212, 1.959, 7.726], [10.709, 4.149, 4.924], [13.113, 6.402, 6.887], [7.965, 8.651, 7.787], [12.096, 5.002, 13.898], [4.596, 4.033, 12.499], [13.632, 13.336, 3.271], [7.903, 11.315, 3.643], [2.588, 6.51, 6.887], [11.489, 9.748, 6.853], [7.61, 7.973, 1.526], [2.677, 12.061, 7.564], [12.179, 5.664, 1.667], [7.249, 5.111, 4.576], [11.541, 13.19, 6.554], [14.478, 13.479, 9.412], [6.593, 1.183, 10.759], [10.888, 13.08, 10.424], [6.864, 0.586, 13.067], [5.484, 9.006, 11.272], [7.986, 1.473, 4.059], [1.411, 14.489, 5.868], [8.146, 8.687, 5.494], [2.394, 9.769, 13.651], [1.658, 7.91, 10.3], [12.292, 13.5, 1.286], [12.995, 1.066, 0.646], [7.794, 11.427, 12.294], [9.142, 0.967, 13.396], [12.481, 11.963, 4.741], [1.113, 10.638, 2.386], [3.993, 11.619, 13.778], [9.228, 13.59, 6.588], [2.729, 4.245, 1.89], [12.251, 2.377, 2.479], [0.897, 3.642, 13.682], [9.8, 4.722, 14.084]], "Si": [[6.041, 4.768, 2.696], [6.007, 11.212, 10.913], [7.042, 9.357, 12.921], [4.701, 2.519, 10.769], [12.453, 11.428, 10.788], [12.104, 10.265, 13.386], [12.892, 2.877, 9.817], [3.899, 2.274, 1.78], [2.871, 2.638, 13.02], [2.826, 8.741, 6.313], [12.513, 14.577, 9.925]]}}, "run_times": ["melt and quench on a learned NEP in LAMMPS, and an anneal on PET-MAD-S 1.6, 6 runs (100 atoms): 1,051 to 1,224 s each on 4 vCPUs (AMD EPYC).", "r²SCAN+rVV10 relaxation in VASP, 6 runs (100 atoms): 1,318 to 1,938 s each on 16 vCPUs (AMD EPYC).", "r²SCAN response to a field in VASP, 4 runs (100 atoms): 1,537 to 2,838 s each on 16 vCPUs (AMD EPYC).", "r²SCAN+rVV10 force constants in VASP, 4 runs (100 atoms): 404 to 847 s each on 16 vCPUs (AMD EPYC, Intel Xeon).", "r²SCAN+rVV10 elastic constants in VASP, 6 runs (100 atoms): 848 to 1,356 s each on 16 vCPUs (AMD EPYC, Intel Xeon).", "HSE06 levels in VASP, 4 runs (100 atoms): 176 to 279 s each on 16 vCPUs (AMD EPYC).", "r²SCAN optical spectrum in VASP, 4 runs (100 atoms): 420 to 645 s each on 16 vCPUs (AMD EPYC, Intel Xeon)."]}